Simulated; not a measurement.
{"formula": "Sr2V3O9", "space_group": "Cc", "property": "piezoelectric response", "method": {"name": "r²SCAN+U (U = 1 eV on V), from the Berry phases and stresses of strained cells, the Born charges and the vibrations at Γ, at 0 K, with those charges from Berry phases, and with the electronic permittivity in HSE06, in its magnetic order and averaged over that order's domains", "program": "dft", "known_error": "In our tests of r²SCAN on three crystals like wurtzite, d₃₃ was 2 to 20% from the measured one, and a soft crystal's coefficients, or those whose electrons' and atoms' parts largely cancel, can be much further off; none of those tests was on a magnet."}, "notes": ["Perturbation theory here doesn't take r²SCAN with spin, so the electronic permittivity, on which k² and g rest in part, is HSE06's. In our tests HSE06's electronic permittivity was 5% below the measured one in MnO, and 7 to 25% below PBEsol+U's in four oxides.", "The coefficients are the independent ones of one structural domain, in Voigt's notation, with x along a and y in the plane of a and b. e is for a held strain, and d for a free crystal. Both change sign in the inverted crystal.", "The remaining notes are on the crystal's structure and ground state.", "r²SCAN+U can choose the wrong magnetic order, or give one to a crystal that really has none.", "A U can give moments to a compound with one d electron that really has none, as it does the metal SrVO₃, and VO₂, whose ions really pair."], "structure": {"cell": {"a": 7.555, "b": 16.254, "c": 6.96, "beta": 119.86}, "sites": [["Sr", "4a", 0, 0.0483, 0], ["Sr", "4a", 0.0033, 0.3745, 0.5007], ["V", "4a", 0.0016, 0.4211, 0.0008], ["V", "4a", 0.0024, 0.1602, 0.5028], ["V", "4a", 0.22, 0.2448, 0.2195], ["O", "4a", 0.0023, 0.2126, 0.0093], ["O", "4a", 0.1161, 0.0988, 0.7289], ["O", "4a", 0.1435, 0.3601, 0.2379], ["O", "4a", 0.1646, 0.4821, 0.9722], ["O", "4a", 0.1702, 0.2236, 0.4726], ["O", "4a", 0.3343, 0.2746, 0.0279], ["O", "4a", 0.3381, 0.0193, 0.5319], ["O", "4a", 0.3618, 0.1388, 0.2616], ["O", "4a", 0.3885, 0.4025, 0.7794]], "relaxed_in": "r²SCAN+U (U = 1 eV on V)", "starting_structure": "a calculated one from the Materials Project"}, "values": {"largest_longitudinal_e_C_per_m2": 0.73, "largest_longitudinal_d_pC_per_N": 7.5, "largest_shear_d_pC_per_N": 8.1, "size_of_hydrostatic_d_pC_per_N": 4.8, "largest_longitudinal_g_mV_m_per_N": 54.6, "largest_thickness_coupling_k2_percent": 3.1, "largest_shear_thickness_coupling_k2_percent": 1.9, "largest_clamped_film_e31f_C_per_m2": 0.32, "largest_harvesting_figure_GPa": 0.73, "e_C_per_m2": {"e11": -0.11, "e12": -0.08, "e13": -0.26, "e15": -0.24, "e24": -0.01, "e26": 0.02, "e31": -0.16, "e32": -0.16, "e33": -0.44, "e35": -0.26}, "d_pC_per_N": {"d11": 0.0, "d12": 0.7, "d13": -3.2, "d15": -4.4, "d24": -0.2, "d26": 0.6, "d31": 0.5, "d32": 0.9, "d33": -5.5, "d35": -4.8}, "elastic_constants_GPa": {"C11": 175, "C12": 54.9, "C13": 68.7, "C22": 191, "C23": 62.9, "C33": 104, "C44": 34.0, "C55": 60.1, "C66": 27.9, "C15": -17.8, "C25": 2.3, "C35": -7.4, "C46": -8.2}}, "ground_state": {"method": "r²SCAN+U", "program": "dft", "energy_above_hull_meV_per_atom": 0, "magnetic_order": "antiferromagnetic"}, "notes_on_the_results": {"notes": ["The longitudinal e is largest in size along (x, y, z) = (0.56, 0.00, 0.83), at −0.73 C/m². Of that, +0.06 comes from the electrons with the atoms held, and −0.79 from the atoms' shifts.", "A plate's most nearly longitudinal thickness vibration has a coupling k² of up to 3.1%, with the plate's normal along (x, y, z) = (0.41, 0.00, 0.91). Along it, the static permittivity with the cell held is 15.0, and the stiffness against stretching is 116 GPa. A shear thickness vibration's k² is up to 1.9%, with the normal along (x, y, z) = (0.92, 0.00, 0.39). Its motion is along (x, y, z) = (−0.32, 0.00, 0.95), with an e of 0.35 C/m² in size and a stiffness at zero field of 51.6 GPa. The static permittivity along that normal is 13.3.", "In a film that its substrate holds in the plane, the transverse coefficient e₃₁,f, which is the charge on its faces for a stretch in the plane, is up to 0.32 C/m² in size, with the film's normal along (x, y, z) = (0.45, 0.00, 0.89). With that normal, e₃₁,f is +0.32 C/m² for a stretch along (x, y, z) = (0.89, 0.00, −0.45), against +0.22 for one across that. Of the +0.32, −0.03 comes from the electrons with the atoms held, and +0.35 from the atoms' shifts. The harvesting figure e₃₁,f²/ε is up to 0.73 GPa, with the normal along (x, y, z) = (0.45, 0.00, 0.89), where the film's relative permittivity is 15.5.", "In size, the largest longitudinal d is 7.5 pC/N, along (x, y, z) = (0.43, 0.00, 0.90). The largest voltage coefficient g of a plate with electrodes on its faces, which is d over the free crystal's permittivity, both along its normal, is 54.6 mV m/N, along (x, y, z) = (0.43, 0.00, 0.90). The largest shear coefficient of any cut is 8.1 pC/N in size, with the field along (x, y, z) = (0.88, 0.00, 0.48), and the shear in a plane that contains the field. The hydrostatic coefficient, which is the polarisation that an equal pressure on all sides gives, is 4.8 pC/N in size.", "For comparison, the crystal was relaxed again and calculated wholly in PBEsol, with a U of 2.4 eV on V. Its volume there is 1.3% smaller. Its gap on the k-mesh is then 1.50 eV. That gives a largest longitudinal e of 0.81 C/m² and d of 8.8 pC/N. That relaxation, and any run in PBEsol with phonons or Berry phases, count in this record's times, but not in its values."]}, "run_times": {"this_property": ["r²SCAN+U finite-difference Γ-point phonons with their ground state (56 atoms, 24 k-points, spin-polarised): 82 min on 16 vCPUs (AMD EPYC).", "r²SCAN+U single point with Berry-phase polarisation, 68 runs (56 atoms, 48 k-points, spin-polarised): 6 to 8 s each on one H100 GPU, summing to 8.9 min.", "r²SCAN+U single point with Berry-phase polarisation, 114 runs (56 atoms, spin-polarised): from 75 s to 11 min (both of those: 48 k-points) on 16 vCPUs, summing to 4.3 h.", "HSE06 single point (56 atoms, 8 k-points, spin-polarised): 44 min on 16 vCPUs (AMD EPYC).", "HSE06 DFPT permittivity and Born charges with their ground state (56 atoms, 8 k-points, further k-points of its own for the field's response, spin-polarised): 21 min on 32 vCPUs (AMD EPYC).", "PBEsol+U single point, 3 runs (56 atoms, spin-polarised): from 56 s (18 k-points) to 4.0 min (60 k-points) on 4 vCPUs, summing to 5.9 min.", "PBEsol+U search for the lowest filling of the orbitals (56 atoms, 4 k-points, spin-polarised, light settings): 71 s on 4 vCPUs (AMD EPYC 9R45).", "PBEsol+U relaxation (56 atoms, 18 k-points, spin-polarised, 6 steps): 44 s on 16 vCPUs (AMD EPYC).", "PBEsol+U single point with band energies (56 atoms, 60 k-points, bands at 68 k-points, spin-polarised): 3.8 min on 16 vCPUs (AMD EPYC).", "PBEsol+U single point with band energies (56 atoms, 60 k-points, bands at 29 k-points, spin-polarised): 8 s on one H100 GPU.", "PBEsol+U DFPT Γ-point phonons, permittivity and Born charges with their ground state (56 atoms, 24 k-points, further k-points of its own for the field's response, spin-polarised): 47 min on 16 vCPUs (AMD EPYC 9R45).", "PBEsol+U single point with Berry-phase polarisation, 13 runs (56 atoms, 60 k-points, spin-polarised): 1.8 to 4.9 min each on 16 vCPUs, summing to 35 min.", "Together these used 137 vCPU-hours and 9.0 min of an H100."]}}